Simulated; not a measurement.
{"series": "addition to dangling bonds, as the site's atoms change (reaction: C₂H₄(g) → C₂H₄*; crystal: Si; face: (001)-2×1; cover of the other sites: H; site: the two atoms of one dimer)", "what_changes": "the site's atoms", "about": "These values are gathered from the members' own records, and the series may have further members that aren't given here. A pair of members is compared in the methods that have both. The methods disagree on it if two put it in opposite orders, each by more than any stated margin, and it's otherwise too close to tell if one is within that margin. Signs are counted likewise. A percentage is null where the mean size is within the margin. Agreement between methods doesn't show that they're right.", "quantities": [{"quantity": "the barrier from the lowest earlier minimum on the surface to the saddle, in eV", "methods_and_checks": ["Plane-wave PAW DFT on slabs in the DFT code, with no zero-point terms. A learned potential proposed the structures, r²SCAN+rVV10 converged them, and any other method is a single point on those. This sort of step missed our check against measurements. Against the measured activation energy of acetylene's sticking on Si(001), with zero-point terms added and the lowest of our mechanisms, r²SCAN+rVV10 was 0.50 eV too low (311% of its size). On the same structures the error was 0.48 eV (302%) in HSE06-D3(BJ), 0.41 eV (255%) in rev-vdW-DF2, 0.01 eV (6%) in RPBE. An apparent activation energy of sticking is only a rough measure of the saddle's energy from the gas. RPBE has no dispersion term, so can put a state that dispersion binds, as it does a large adsorbed molecule, far too high. The methods' agreement is therefore also counted without it. A value “on a cluster” is a hybrid's on the slab, corrected to the named method on a cluster that is cut from it, and so isn't independent of that hybrid's."], "members": [{"member": "at the two atoms of one dimer (bare Ge and bare Ge)", "r²SCAN+rVV10": 0.29, "CCSD(T) on a cluster": 0.44, "HSE06-D3(BJ)": 0.34, "rev-vdW-DF2": 0.31, "RPBE": 0.26, "ωB97M-V": 0.53}, {"member": "at the two atoms of one dimer (bare Si and bare Si)", "r²SCAN+rVV10": 0.07, "CCSD(T) on a cluster": 0.16, "HSE06-D3(BJ)": 0.09, "rev-vdW-DF2": 0.1, "RPBE": 0.04, "ωB97M-V on a cluster": 0.19}], "agreement": {"margin": 0.03, "all methods but CCSD(T) on a cluster and RPBE and ωB97M-V on a cluster": {"on_each_member's_sign": {"agree": 2, "disagree": 0}, "on_each_pair's_order": {"agree": 1, "disagree": 0}}, "all methods": {"on_each_member's_sign": {"agree": 2, "disagree": 0}, "on_each_pair's_order": {"agree": 1, "disagree": 0}}, "HSE06-D3(BJ) against r²SCAN+rVV10": {"on_each_member's_sign": {"agree": 2, "disagree": 0}, "on_each_pair's_order": {"agree": 1, "disagree": 0}, "mean_difference": 0.035, "mean_absolute_difference_as_percent_of_the_mean_size": 19.4, "mean_absolute_difference_in_changes_between_members_as_percent_of_their_mean_size": 13.6}, "rev-vdW-DF2 against r²SCAN+rVV10": {"on_each_member's_sign": {"agree": 2, "disagree": 0}, "on_each_pair's_order": {"agree": 1, "disagree": 0}, "mean_difference": 0.025, "mean_absolute_difference_as_percent_of_the_mean_size": 13.9, "mean_absolute_difference_in_changes_between_members_as_percent_of_their_mean_size": 4.5}, "CCSD(T) on a cluster against r²SCAN+rVV10": {"on_each_member's_sign": {"agree": 2, "disagree": 0}, "on_each_pair's_order": {"agree": 1, "disagree": 0}, "mean_difference": 0.12, "mean_absolute_difference_as_percent_of_the_mean_size": 66.7, "mean_absolute_difference_in_changes_between_members_as_percent_of_their_mean_size": 27.3}, "RPBE against r²SCAN+rVV10": {"on_each_member's_sign": {"agree": 2, "disagree": 0}, "on_each_pair's_order": {"agree": 1, "disagree": 0}, "mean_difference": -0.03, "mean_absolute_difference_as_percent_of_the_mean_size": 16.7, "mean_absolute_difference_in_changes_between_members_as_percent_of_their_mean_size": 0.0}}}, {"quantity": "the largest rise on the whole way from the reactants to the products, any desorption included, in eV", "methods_and_checks": ["Plane-wave PAW DFT on slabs in the DFT code, with no zero-point terms. A learned potential proposed the structures, r²SCAN+rVV10 converged them, and any other method is a single point on those. This sort of step missed our check against measurements. Against the measured activation energy of acetylene's sticking on Si(001), with zero-point terms added and the lowest of our mechanisms, r²SCAN+rVV10 was 0.50 eV too low (311% of its size). On the same structures the error was 0.48 eV (302%) in HSE06-D3(BJ), 0.41 eV (255%) in rev-vdW-DF2, 0.01 eV (6%) in RPBE. An apparent activation energy of sticking is only a rough measure of the saddle's energy from the gas. RPBE has no dispersion term, so can put a state that dispersion binds, as it does a large adsorbed molecule, far too high. The methods' agreement is therefore also counted without it. A value “on a cluster” is a hybrid's on the slab, corrected to the named method on a cluster that is cut from it, and so isn't independent of that hybrid's."], "members": [{"member": "at the two atoms of one dimer (bare Ge and bare Ge)", "r²SCAN+rVV10": 0.29, "CCSD(T) on a cluster": 0.44, "HSE06-D3(BJ)": 0.34, "rev-vdW-DF2": 0.31, "RPBE": 0.26, "ωB97M-V": 0.53}, {"member": "at the two atoms of one dimer (bare Si and bare Si)", "r²SCAN+rVV10": 0.07, "CCSD(T) on a cluster": 0.16, "HSE06-D3(BJ)": 0.09, "rev-vdW-DF2": 0.1, "RPBE": 0.04, "ωB97M-V on a cluster": 0.19}], "agreement": {"margin": 0.03, "all methods but CCSD(T) on a cluster and RPBE and ωB97M-V on a cluster": {"on_each_member's_sign": {"agree": 2, "disagree": 0}, "on_each_pair's_order": {"agree": 1, "disagree": 0}}, "all methods": {"on_each_member's_sign": {"agree": 2, "disagree": 0}, "on_each_pair's_order": {"agree": 1, "disagree": 0}}, "HSE06-D3(BJ) against r²SCAN+rVV10": {"on_each_member's_sign": {"agree": 2, "disagree": 0}, "on_each_pair's_order": {"agree": 1, "disagree": 0}, "mean_difference": 0.035, "mean_absolute_difference_as_percent_of_the_mean_size": 19.4, "mean_absolute_difference_in_changes_between_members_as_percent_of_their_mean_size": 13.6}, "rev-vdW-DF2 against r²SCAN+rVV10": {"on_each_member's_sign": {"agree": 2, "disagree": 0}, "on_each_pair's_order": {"agree": 1, "disagree": 0}, "mean_difference": 0.025, "mean_absolute_difference_as_percent_of_the_mean_size": 13.9, "mean_absolute_difference_in_changes_between_members_as_percent_of_their_mean_size": 4.5}, "CCSD(T) on a cluster against r²SCAN+rVV10": {"on_each_member's_sign": {"agree": 2, "disagree": 0}, "on_each_pair's_order": {"agree": 1, "disagree": 0}, "mean_difference": 0.12, "mean_absolute_difference_as_percent_of_the_mean_size": 66.7, "mean_absolute_difference_in_changes_between_members_as_percent_of_their_mean_size": 27.3}, "RPBE against r²SCAN+rVV10": {"on_each_member's_sign": {"agree": 2, "disagree": 0}, "on_each_pair's_order": {"agree": 1, "disagree": 0}, "mean_difference": -0.03, "mean_absolute_difference_as_percent_of_the_mean_size": 16.7, "mean_absolute_difference_in_changes_between_members_as_percent_of_their_mean_size": 0.0}}}, {"quantity": "the saddle's energy from the gas, in eV", "methods_and_checks": ["Plane-wave PAW DFT on slabs in the DFT code, with no zero-point terms. A learned potential proposed the structures, r²SCAN+rVV10 converged them, and any other method is a single point on those. This sort of step missed our check against measurements. Against the measured activation energy of acetylene's sticking on Si(001), with zero-point terms added and the lowest of our mechanisms, r²SCAN+rVV10 was 0.50 eV too low (311% of its size). On the same structures the error was 0.48 eV (302%) in HSE06-D3(BJ), 0.41 eV (255%) in rev-vdW-DF2, 0.01 eV (6%) in RPBE. An apparent activation energy of sticking is only a rough measure of the saddle's energy from the gas. RPBE has no dispersion term, so can put a state that dispersion binds, as it does a large adsorbed molecule, far too high. The methods' agreement is therefore also counted without it. A value “on a cluster” is a hybrid's on the slab, corrected to the named method on a cluster that is cut from it, and so isn't independent of that hybrid's."], "members": [{"member": "at the two atoms of one dimer (bare Ge and bare Ge)", "r²SCAN+rVV10": -0.41, "CCSD(T) on a cluster": -0.19, "HSE06-D3(BJ)": -0.39, "rev-vdW-DF2": -0.3, "RPBE": 0.18, "ωB97M-V": -0.19}, {"member": "at the two atoms of one dimer (bare Si and bare Si)", "r²SCAN+rVV10": -0.6, "CCSD(T) on a cluster": -0.34, "HSE06-D3(BJ)": -0.6, "rev-vdW-DF2": -0.52, "RPBE": -0.04, "ωB97M-V on a cluster": -0.47}], "agreement": {"margin": 0.03, "all methods but CCSD(T) on a cluster and RPBE and ωB97M-V on a cluster": {"on_each_member's_sign": {"agree": 2, "disagree": 0}, "on_each_pair's_order": {"agree": 1, "disagree": 0}}, "all methods": {"on_each_member's_sign": {"agree": 1, "disagree": 1}, "on_each_pair's_order": {"agree": 1, "disagree": 0}}, "HSE06-D3(BJ) against r²SCAN+rVV10": {"on_each_member's_sign": {"agree": 2, "disagree": 0}, "on_each_pair's_order": {"agree": 1, "disagree": 0}, "mean_difference": 0.01, "mean_absolute_difference_as_percent_of_the_mean_size": 2.0, "mean_absolute_difference_in_changes_between_members_as_percent_of_their_mean_size": 10.5}, "rev-vdW-DF2 against r²SCAN+rVV10": {"on_each_member's_sign": {"agree": 2, "disagree": 0}, "on_each_pair's_order": {"agree": 1, "disagree": 0}, "mean_difference": 0.095, "mean_absolute_difference_as_percent_of_the_mean_size": 18.8, "mean_absolute_difference_in_changes_between_members_as_percent_of_their_mean_size": 15.8}, "CCSD(T) on a cluster against r²SCAN+rVV10": {"on_each_member's_sign": {"agree": 2, "disagree": 0}, "on_each_pair's_order": {"agree": 1, "disagree": 0}, "mean_difference": 0.24, "mean_absolute_difference_as_percent_of_the_mean_size": 47.5, "mean_absolute_difference_in_changes_between_members_as_percent_of_their_mean_size": 21.1}, "RPBE against r²SCAN+rVV10": {"on_each_member's_sign": {"agree": 1, "disagree": 1}, "on_each_pair's_order": {"agree": 1, "disagree": 0}, "mean_difference": 0.575, "mean_absolute_difference_as_percent_of_the_mean_size": 113.9, "mean_absolute_difference_in_changes_between_members_as_percent_of_their_mean_size": 15.8}}}, {"quantity": "the adsorption energy, in eV", "methods_and_checks": ["Plane-wave PAW DFT on slabs in the DFT code, with no zero-point terms. A learned potential proposed the structures, r²SCAN+rVV10 converged them, and any other method is a single point on those. This sort of step missed our check against measurements. Against the measured activation energy of acetylene's sticking on Si(001), with zero-point terms added and the lowest of our mechanisms, r²SCAN+rVV10 was 0.50 eV too low (311% of its size). On the same structures the error was 0.48 eV (302%) in HSE06-D3(BJ), 0.41 eV (255%) in rev-vdW-DF2, 0.01 eV (6%) in RPBE. An apparent activation energy of sticking is only a rough measure of the saddle's energy from the gas. RPBE has no dispersion term, so can put a state that dispersion binds, as it does a large adsorbed molecule, far too high. The methods' agreement is therefore also counted without it. A value “on a cluster” is a hybrid's on the slab, corrected to the named method on a cluster that is cut from it, and so isn't independent of that hybrid's."], "members": [{"member": "at the two atoms of one dimer (bare Ge and bare Ge)", "r²SCAN+rVV10": -0.7, "CCSD(T) on a cluster": -0.63, "HSE06-D3(BJ)": -0.73, "rev-vdW-DF2": -0.61, "RPBE": -0.08, "ωB97M-V": -0.73}, {"member": "at the two atoms of one dimer (bare Si and bare Si)", "r²SCAN+rVV10": -0.67, "CCSD(T) on a cluster": -0.5, "HSE06-D3(BJ)": -0.7, "rev-vdW-DF2": -0.61, "RPBE": -0.08, "ωB97M-V on a cluster": -0.66}], "agreement": {"margin": 0.03, "all methods but CCSD(T) on a cluster and RPBE and ωB97M-V on a cluster": {"on_each_member's_sign": {"agree": 2, "disagree": 0}, "on_each_pair's_order": {"agree": 0, "disagree": 0, "too_close_to_tell": 1}}, "all methods": {"on_each_member's_sign": {"agree": 2, "disagree": 0}, "on_each_pair's_order": {"agree": 0, "disagree": 0, "too_close_to_tell": 1}}, "HSE06-D3(BJ) against r²SCAN+rVV10": {"on_each_member's_sign": {"agree": 2, "disagree": 0}, "on_each_pair's_order": {"agree": 0, "disagree": 0, "too_close_to_tell": 1}, "mean_difference": -0.03, "mean_absolute_difference_as_percent_of_the_mean_size": 4.4, "mean_absolute_difference_in_changes_between_members_as_percent_of_their_mean_size": null}, "rev-vdW-DF2 against r²SCAN+rVV10": {"on_each_member's_sign": {"agree": 2, "disagree": 0}, "on_each_pair's_order": {"agree": 0, "disagree": 0, "too_close_to_tell": 1}, "mean_difference": 0.075, "mean_absolute_difference_as_percent_of_the_mean_size": 10.9, "mean_absolute_difference_in_changes_between_members_as_percent_of_their_mean_size": null}, "CCSD(T) on a cluster against r²SCAN+rVV10": {"on_each_member's_sign": {"agree": 2, "disagree": 0}, "on_each_pair's_order": {"agree": 0, "disagree": 0, "too_close_to_tell": 1}, "mean_difference": 0.12, "mean_absolute_difference_as_percent_of_the_mean_size": 17.5, "mean_absolute_difference_in_changes_between_members_as_percent_of_their_mean_size": null}, "RPBE against r²SCAN+rVV10": {"on_each_member's_sign": {"agree": 2, "disagree": 0}, "on_each_pair's_order": {"agree": 0, "disagree": 0, "too_close_to_tell": 1}, "mean_difference": 0.605, "mean_absolute_difference_as_percent_of_the_mean_size": 88.3, "mean_absolute_difference_in_changes_between_members_as_percent_of_their_mean_size": null}}}, {"quantity": "the reaction energy, in eV", "methods_and_checks": ["Plane-wave PAW DFT on slabs in the DFT code, with no zero-point terms. A learned potential proposed the structures, r²SCAN+rVV10 converged them, and any other method is a single point on those. This sort of step missed our check against measurements. Against the measured activation energy of acetylene's sticking on Si(001), with zero-point terms added and the lowest of our mechanisms, r²SCAN+rVV10 was 0.50 eV too low (311% of its size). On the same structures the error was 0.48 eV (302%) in HSE06-D3(BJ), 0.41 eV (255%) in rev-vdW-DF2, 0.01 eV (6%) in RPBE. An apparent activation energy of sticking is only a rough measure of the saddle's energy from the gas. RPBE has no dispersion term, so can put a state that dispersion binds, as it does a large adsorbed molecule, far too high. The methods' agreement is therefore also counted without it. A value “on a cluster” is a hybrid's on the slab, corrected to the named method on a cluster that is cut from it, and so isn't independent of that hybrid's."], "members": [{"member": "at the two atoms of one dimer (bare Ge and bare Ge)", "r²SCAN+rVV10": -1.6, "CCSD(T) on a cluster": -1.58, "HSE06-D3(BJ)": -1.65, "rev-vdW-DF2": -1.27, "RPBE": -0.79, "ωB97M-V": -1.61}, {"member": "at the two atoms of one dimer (bare Si and bare Si)", "r²SCAN+rVV10": -2.42, "CCSD(T) on a cluster": -2.28, "HSE06-D3(BJ)": -2.47, "rev-vdW-DF2": -2.17, "RPBE": -1.71, "ωB97M-V on a cluster": -2.44}], "agreement": {"margin": 0.03, "all methods but CCSD(T) on a cluster and RPBE and ωB97M-V on a cluster": {"on_each_member's_sign": {"agree": 2, "disagree": 0}, "on_each_pair's_order": {"agree": 1, "disagree": 0}}, "all methods": {"on_each_member's_sign": {"agree": 2, "disagree": 0}, "on_each_pair's_order": {"agree": 1, "disagree": 0}}, "HSE06-D3(BJ) against r²SCAN+rVV10": {"on_each_member's_sign": {"agree": 2, "disagree": 0}, "on_each_pair's_order": {"agree": 1, "disagree": 0}, "mean_difference": -0.05, "mean_absolute_difference_as_percent_of_the_mean_size": 2.5, "mean_absolute_difference_in_changes_between_members_as_percent_of_their_mean_size": 0.0}, "rev-vdW-DF2 against r²SCAN+rVV10": {"on_each_member's_sign": {"agree": 2, "disagree": 0}, "on_each_pair's_order": {"agree": 1, "disagree": 0}, "mean_difference": 0.29, "mean_absolute_difference_as_percent_of_the_mean_size": 14.4, "mean_absolute_difference_in_changes_between_members_as_percent_of_their_mean_size": 9.8}, "CCSD(T) on a cluster against r²SCAN+rVV10": {"on_each_member's_sign": {"agree": 2, "disagree": 0}, "on_each_pair's_order": {"agree": 1, "disagree": 0}, "mean_difference": 0.08, "mean_absolute_difference_as_percent_of_the_mean_size": 4.0, "mean_absolute_difference_in_changes_between_members_as_percent_of_their_mean_size": 14.6}, "RPBE against r²SCAN+rVV10": {"on_each_member's_sign": {"agree": 2, "disagree": 0}, "on_each_pair's_order": {"agree": 1, "disagree": 0}, "mean_difference": 0.76, "mean_absolute_difference_as_percent_of_the_mean_size": 37.8, "mean_absolute_difference_in_changes_between_members_as_percent_of_their_mean_size": 12.2}}}]}